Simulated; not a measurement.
{"formula": "Li2Mn3I8", "space_group": "R-3m", "property": "magnetic ground state among collinear orders", "method": {"name": "r²SCAN+U+rVV10 (U = 1.7 eV on Mn)", "program": "dft", "known_error": "On oxides and halides with a U in our tests, it told rightly whether a magnet has a net moment or is an antiferromagnet in 158 of 184, missed measured ordered moments by 0.3 μB on average, and gave an order to 10 of 11 that really have none. Its competing phases and elements may have used any of our builds. Put on one zero, their energies agreed within 0.13 meV per atom in nine of ten, but about one magnetic run in fifty ended in another state."}, "notes": ["The moments are spins alone, and a site's is that within a sphere whose radius is about 0.4 of its atom's shortest bond.", "A label such as I1 counts that element's sites, in the structure's order.", "The values with spin–orbit coupling rest on a further run, with no atom moved and the spins started along c. All the others leave it out.", "In our tests on five chlorides and bromides, the gap in r²SCAN with a U was up to 1.5 eV too narrow.", "With spin–orbit coupling a gap in r²SCAN+U+rVV10 is usually too narrow, so it needn't be nearer the real one than the gap without."], "caution": "Some of these results are doubtful; see the notes after them.", "structure": {"cell": {"a": 8.297, "c": 22.064}, "sites": [["Li", "6c", 0, 0, 0.3191], ["Mn", "9d", 0.5, 0, 0.5], ["I", "6c", 0, 0, 0.092], ["I", "18h", 0.1645, 0.8355, 0.2431]], "relaxed_in": "r²SCAN+U+rVV10 (U = 1.7 eV on Mn)", "starting_structure": "a calculated one, made by putting other elements into a structure from the Materials Project or the Crystallography Open Database and relaxing it with the learned potential PET-OMat"}, "values": {"magnetic_order": "antiferromagnetic", "kind_of_order_is_decided_in_this_method": true, "net_moment_μB_per_formula_unit": 0.0, "site_moments_μB": {"Mn": [4.63, -4.63], "I1": [0.05, -0.05], "I2": [0.04, -0.04]}, "with_spin_orbit": {"sizes_of_spin_moments_μB": {"Mn": 4.63}}, "without_it_on_the_same_k_points": {"sizes_of_spin_moments_μB": {"Mn": 4.63}}, "list_of_orders": [{"order": "the ground state's order (spins opposed in none of the Mn–Mn pairs at 4.15 Å, none at 7.19 Å and all at 7.73 Å)", "energy_meV_per_magnetic_atom": -1.2}, {"order": "parallel spins", "energy_meV_per_magnetic_atom": 0}, {"order": "spins opposed in 2/3 of the Mn–Mn pairs at 4.15 Å, 1/3 at 7.19 Å and 1/3 at 7.73 Å", "energy_meV_per_magnetic_atom": 0.7}, {"order": "spins opposed in 2/3 of the Mn–Mn pairs at 4.15 Å, 2/3 at 7.19 Å and 2/3 at 7.73 Å", "energy_meV_per_magnetic_atom": 1.8}]}, "ground_state": {"method": "r²SCAN+U+rVV10", "program": "dft", "energy_above_hull_meV_per_atom": 52}, "notes_on_the_results": {"notes": ["By their coarse meshes of k-points, the list's energies can be several meV off.", "Spins are parallel out to 7.19 Å, and opposed in all of the Mn–Mn pairs at 7.73 Å and in none at 8.30 Å. The spins form alternating (001) layers, 7.4 Å apart.", "This is the lowest state found from five collinear starts. The list's distances and energies, per Mn, are from rougher runs with fewer k-points, on the structure relaxed from parallel spins. With the full k-points, and relaxed only where that promised a gain, this state lies 1.2 meV per Mn below parallel spins. Relaxing this order promised next to no gain, so its structure is the one to which the parallel start relaxed. The list leaves out further states, from +1.8 up.", "The ground state's band edges weren't searched for again with spin–orbit coupling, so its gap with that may be too wide."]}}